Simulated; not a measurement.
{"formula": "PbSe", "space_group": "Fm-3m", "property": "the electronic and static permittivities, Born charges and optical vibrations at Γ", "method": {"name": "the dielectric response, starting from the crystal as relaxed in r²SCAN0", "program": "our DFT code", "run_in": "r²SCAN0", "by_quantity": ["birefringence: r²SCAN0, of the electrons alone, at long wavelengths; in size", "refractive index: r²SCAN0, of the electrons alone, at long wavelengths"], "in_general": "Perturbation theory gives the electronic permittivity and, except in most magnets, the Born charges. Where it can't take the ground state's functional, another stands in. Harmonic vibrations give the ions' part. Against measurements, r²SCAN's electronic permittivity was typically 5% off (HSE06's 2%), at worst 31% high or 66% low, and the top frequency 3%. Across 120 crystals, r²SCAN's static permittivity was typically 4% off below 20, and 21% above. Our DFT code gives the electrons' response and force constants. A repeat uses VASP. Our own scripts take slopes where runs give only forces or Berry phases, impose symmetry and sum rules, find the modes, and apply Gonze and Lee's formulas.", "caveats": ["Our DFT code calculated the response to a field and the vibrations at Γ by perturbation theory in r²SCAN0, for the relaxed crystal. The field's k-mesh was a little too coarse. So the response is corrected by two thirds of the change that r²SCAN shows from that mesh to a converged one, since HSE06's electronic permittivity changed by about that share in our tests."]}, "caution": "Some of these results are doubtful; see the notes after them.", "values": {"electronic_permittivity": 14.46, "static_permittivity": null, "refractive_index": 3.802, "birefringence": 0, "lowest_optical_vibration_at_Γ_in_cm⁻¹": -11, "highest_vibration_at_Γ_without_the_longitudinal_shift_in_cm⁻¹": -11, "highest_vibration_at_Γ_with_the_longitudinal_shift_in_cm⁻¹": 156}, "structure": {"cell": {"a": 6.157}, "sites": [["Pb", "4a", 0, 0, 0], ["Se", "4b", 0.5, 0.5, 0.5]], "relaxed_in": "r²SCAN0", "starting_structure": "a measured one from the Crystallography Open Database"}, "notes_on_the_results": {"notes": ["Our DFT code calculated the response to a field and the vibrations at Γ by perturbation theory in r²SCAN0, for the relaxed crystal. The field's k-mesh was a little too coarse. So the response is corrected by two thirds of the change that r²SCAN shows from that mesh to a converged one, since HSE06's electronic permittivity changed by about that share in our tests. Uncorrected, its mean is 14.18.", "Electronic permittivity ε∞, with the ions held: 14.46. Well below the gap and above the vibrations, the mean gives a refractive index of 3.802.", "Born charges in e, as means over directions: Pb +4.90, Se −4.90.", "The static permittivity is too unsure to count as a result. A polar vibration, at 11i cm⁻¹, is too near zero to tell whether the crystal would distort, since for such a vibration a real frequency under 20 cm⁻¹ can't be told from an imaginary one. From the electrons and the real vibrations alone, the static permittivity would be 14.5.", "Optical vibrations at Γ, without the longitudinal shift, in cm⁻¹: 11i* (×3). Those marked * are infrared-active. With the field that a long polar wave brings, the highest frequency in any direction is 156 cm⁻¹."], "on_the_method": {"caveats": ["The static permittivity is too unsure to count as a result. A polar vibration, at 11i cm⁻¹, is too near zero to tell whether the crystal would distort, since for such a vibration a real frequency under 20 cm⁻¹ can't be told from an imaginary one."]}}, "run_times": {"this_calculation": ["Our DFT code, r²SCAN0 DFPT Γ-point phonons with their ground state (2 atoms, 9×9×9 k-mesh): 83 s on 32 vCPUs (Intel Xeon).", "Our DFT code, r²SCAN0 single point (2 atoms, 5×5×5 k-mesh): 6 s on 16 vCPUs (Intel Xeon).", "Our DFT code, r²SCAN0 DFPT permittivity and Born charges with their ground state, 2 runs (2 atoms): 16 s (5×5×5 k-mesh) and 49 s (8×8×8 k-mesh) on 16 vCPUs (Intel Xeon).", "Our DFT code, r²SCAN DFPT permittivity and Born charges with their ground state, 2 runs (2 atoms): 12 s (8×8×8 k-mesh) and 56 s (9×9×9 k-mesh, 12×12×12 k-mesh for the field's response in a reduced basis, 16×16×16 k-mesh for the sum of the electric susceptibility) on 4 vCPUs (Intel Xeon).", "Together these used 68 vCPU-minutes."]}}